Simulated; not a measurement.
{"material": "Zn0.67Mg0.33O with Hf on 2.08% of the cation sites and compensating vacancies on 2.08% of the cation sites, stress-free", "series": ["Zn0.67Mg0.33O with 1 X on cation sites and 1 cation vacancy, in a cell of 48 formula units, stress-free: the element X changes", "Zn0.67Mg0.33O with n Hf on cation sites and n cation vacancies, in a cell of 48 formula units, stress-free: the number n changes"], "method": "Plane-wave PAW DFT in our DFT code, with static nuclei, in a neutral periodic cell of 48 formula units, Zn30Mg16HfO48. Structures were searched with the learned potential PET-MAD, which also proposed the steps, and relaxed on r²SCAN+rVV10's forces at the k-point (¼, ¼, ¼). Values in r²SCAN, PBEsol and LDA are each relaxed again in that functional, on its own lattice, and HSE06's are single points on the r²SCAN+rVV10 structures. Energies, gaps and charges are taken on four k-points that include Γ, after a search for lower electronic states, which also tries spin in the main method, and in the others if the gap is narrow. A gap is between the last filled and the first empty level there, a defect's included. The smooth cutoff is centred at 570 eV, or 510 eV in HSE06. The cell's size and c/a are free, and it keeps its hexagonal shape. The cations are in one fixed quasi-random arrangement. Coordinations are Hoppe's effective ones, with their weighted bond lengths. The dopants' and vacancies' sites aren't searched again in the reversed state, so it can differ in energy. Uniform reversal is a climbing elastic band on which the columns of atoms along c are held in step. The atoms are otherwise free. A barrier is its top over the starting state. That top wasn't tested for a second unstable direction, so a lower way may lie beside it. The polarisation is half the charge that a reversal moves along c, by Berry phases. Those phases, and the images' and the reversed state's energies, are at (¼, ¼, ¼). The steepest slope is the field along c at which the band's own path would run downhill throughout. Nothing is relaxed in a field, so it only estimates the intrinsic coercive field. Real films switch by nuclei and moving walls, at lower fields. The free path holds no atoms, and its barrier depends on the cell's size. It was searched with PET-MAD, on which its way between the saddles rests. The other methods have only the saddle that is highest in the main one.", "known_errors": ["The checks against measurements give mean differences, for r²SCAN+rVV10 unless another method is named. Our marks were set beforehand. A value's is in brackets, and changes between compositions or stresses have to be within 50% of their size, with 80% going the right way.", "The polarisation, against the remanent one of AlScN, AlBN, AlYN, AlGdN, GaScN and ZnMgO films: 7% off on 15 values (mark 10%); the changes are 37% off; 6 of 6 go the right way. This met our marks.", "The steepest slope of a uniform reversal's energy against its polarisation, in stress-free cells, against alloy films' coercive fields: 4.0 times as large on 9 values (mark 50%). This missed our marks. In clamped AlScN it's 6 times. Films switch by nuclei and moving walls.", "That slope's relative changes, against those of coercive fields: the changes are 39% off; 12 of 14 go the right way. This met our marks.", "Barriers have no measured values. Other dopants weren't checked, nor the effects of vacancies.", "VASP's r²SCAN+rVV10 differs by 1% on 6 barriers (of 228 meV per formula unit on average).", "In undoped crystals, on 24 barriers (of 409 meV per formula unit on average), the differences from the RPA are 3% for r²SCAN+rVV10, 4% for r²SCAN, 8% for PBEsol, 4% for LDA and 2% for HSE06.", "The free path is searched twice, the second time harder, and the lower sound one is kept. ", "Our DFT code warns that the Berry phases' mesh is coarse, but 2×2×4 k-points changed 7 polarisations by 0.2% at most.", "Another quasi-random arrangement of the dopants changed 12 uniform barriers by 4% on average, and 19 meV per formula unit at most."], "starting_state": {"r²SCAN+rVV10": {"a_A": 3.267, "c_A": 5.075, "c_over_a": 1.554, "mean_u": 0.3989, "least_and_most_buckling_of_a_column_A": [0.03, 0.57], "volume_per_cation_site_A3": 23.45, "by_element": {"Zn": {"coordination": 4.0, "bond_A": 1.971, "bader_charge_e": 1.28}, "Mg": {"coordination": 4.0, "bond_A": 1.964, "bader_charge_e": 1.74}, "Hf": {"coordination": 4.7, "bond_A": 2.022, "bader_charge_e": 2.61}, "O": {"coordination": 3.9, "bond_A": 1.97, "bader_charge_e": -1.43}}}, "gap_eV": {"r²SCAN+rVV10": 1.86, "HSE06": 3.12}}, "uniform_reversal": {"by the layered hexagonal structure": {"motion": "Each buckled layer flattens, and buckles the other way.", "barrier_meV_per_formula_unit": {"r²SCAN+rVV10": 24.5, "r²SCAN": 31.8, "PBEsol": 32.1, "LDA": 29.6, "HSE06": 39.8}, "polarisation_uC_per_cm2": {"r²SCAN+rVV10": 71.3, "r²SCAN": 71.8, "PBEsol": 72.1, "LDA": 73.8}, "steepest_slope_as_a_field_there_and_back_MV_per_cm": {"r²SCAN+rVV10": [4.7, 6.9], "r²SCAN": [6.4, 8.6], "PBEsol": [6.1, 8.3], "LDA": [5.6, 8.0]}, "reversed_state's_energy_meV_per_formula_unit": {"r²SCAN+rVV10": 1.9, "r²SCAN": 1.5, "PBEsol": 1.5, "LDA": 2.0}, "r²SCAN+rVV10": {"anions'_mean_travel_against_the_cations_A": 1.043, "effective_charge_of_an_anion_over_that_travel_e": -2.0, "images": {"charge_switched_uC_per_cm2": [0.0, 5.6, 12.9, 22.9, 36.3, 53.3, 79.3, 102.8, 113.1, 122.9, 131.2, 137.5, 142.6], "energy_meV_per_formula_unit": [0.0, 2.0, 7.0, 12.9, 16.9, 17.0, 19.0, 24.6, 23.1, 18.2, 10.9, 4.6, 1.9], "largest_force_left_eV_per_A": 0.03}}, "top": {"r²SCAN+rVV10": {"a_A": 3.387, "c_A": 4.573, "c_over_a": 1.35, "mean_u": 0.5419, "least_and_most_buckling_of_a_column_A": [-0.22, -0.01], "volume_per_cation_site_A3": 22.71, "by_element": {"Zn": {"coordination": 4.1, "bond_A": 1.994, "bader_charge_e": 1.29}, "Mg": {"coordination": 4.3, "bond_A": 1.999, "bader_charge_e": 1.74}, "Hf": {"coordination": 4.9, "bond_A": 2.009, "bader_charge_e": 2.6}, "O": {"coordination": 4.1, "bond_A": 1.996, "bader_charge_e": -1.44}}}, "gap_eV": {"r²SCAN+rVV10": 2.23, "HSE06": 3.49}}}}, "lowest_free_path_found": {"search": "PET-MAD relaxed 10 paths, towards 1 reversed state. The one that was kept, by its r²SCAN+rVV10 top, began as the route by the layered hexagonal structure, taken as a moving front. It has 2 high summits in PET-MAD, of which r²SCAN+rVV10 refined 1.", "barrier_meV_per_formula_unit": {"r²SCAN+rVV10": 22.1, "r²SCAN": 29.4, "PBEsol": 29.7, "LDA": 26.9, "HSE06": 37.7}, "r²SCAN+rVV10": {"barrier_eV_per_cell": 1.06, "barrier_over_the_lowest_uniform_one": 0.9, "columns_at_the_top": {"under a fifth of the way": 0, "on their way": 23, "over four fifths of the way": 1}}, "top": {"r²SCAN+rVV10": {"a_A": 3.39, "c_A": 4.562, "c_over_a": 1.346, "mean_u": 0.5385, "least_and_most_buckling_of_a_column_A": [-0.23, 0.04], "volume_per_cation_site_A3": 22.7, "by_element": {"Zn": {"coordination": 4.0, "bond_A": 1.991, "bader_charge_e": 1.29}, "Mg": {"coordination": 4.3, "bond_A": 2.003, "bader_charge_e": 1.74}, "Hf": {"coordination": 4.9, "bond_A": 2.008, "bader_charge_e": 2.6}, "O": {"coordination": 4.1, "bond_A": 1.997, "bader_charge_e": -1.44}}}, "gap_eV": {"r²SCAN+rVV10": 2.23, "HSE06": 3.49}}}, "changes": {"from": "ZnO with Mg on 33.3% of the cation sites, stress-free", "the barrier to uniform reversal by the layered hexagonal structure, in meV per formula unit": {"r²SCAN+rVV10": -26.7, "r²SCAN": -28.0, "PBEsol": -27.2, "LDA": -26.8, "HSE06": -30.2, "methods_agree_on_the_sign": "yes"}, "the barrier on the lowest free path found, in meV per formula unit": {"r²SCAN+rVV10": -29.0, "r²SCAN": -30.4, "PBEsol": -29.6, "LDA": -29.4, "HSE06": -32.3, "methods_agree_on_the_sign": "yes", "note": "The two paths differ in kind, as only one has its rows in step at its top."}, "the polarisation that reverses by the layered hexagonal structure, in μC/cm²": {"r²SCAN+rVV10": -11.2, "r²SCAN": -10.4, "PBEsol": -10.5, "LDA": -11.1, "methods_agree_on_the_sign": "yes"}}, "r²SCAN+rVV10_structure_at_the_top_by_the_layered_hexagonal_structure": {"cell_A": [[10.161, 0.0, 0.0], [0.0, 11.733, 0.0], [0.0, 0.0, 9.146]], "fractional_positions": {"Zn": "0.9994 0.9991 0.9629; 0.1661 0.2539 0.9636; 0.9996 0.1655 0.2083; 0.0015 0.0009 0.4623; 0.1687 0.2458 0.4615; 0.9998 0.1695 0.7165; 0.1695 0.4113 0.7007; 0.1691 0.9189 0.2147; 0.9998 0.5021 0.4940; 0.1662 0.9226 0.7117; 0.3317 0.1656 0.2041; 0.4975 0.4223 0.2019; 0.4978 0.2519 0.4539; 0.3281 0.4981 0.9549; 0.5056 0.7479 0.9627; 0.4977 0.9149 0.2090; 0.4951 0.7513 0.4624; 0.5037 0.9151 0.7155; 0.8313 0.2532 0.9592; 0.6689 0.1678 0.2130; 0.6652 0.9987 0.4542; 0.8333 0.2459 0.4649; 0.6613 0.1656 0.7105; 0.8284 0.4142 0.7028; 0.6725 0.5038 0.9661; 0.8344 0.9173 0.2119; 0.6620 0.4966 0.4578; 0.8359 0.7504 0.4957; 0.6641 0.6642 0.7010; 0.8305 0.9236 0.7098", "Mg": "0.1690 0.4146 0.2245; 0.0002 0.5003 0.9365; 0.1619 0.7509 0.9441; 0.1634 0.7501 0.5117; 0.3320 0.9973 0.9578; 0.5029 0.2500 0.9705; 0.3347 0.0014 0.4679; 0.3371 0.1687 0.7201; 0.5036 0.4144 0.7227; 0.3360 0.6659 0.2071; 0.3376 0.5002 0.4695; 0.3375 0.6660 0.7188; 0.6695 0.9991 0.9703; 0.8328 0.4132 0.2206; 0.8360 0.7478 0.9327; 0.6639 0.6683 0.2227", "Hf": "0.9997 0.6673 0.2271", "O": "0.0008 0.9995 0.2351; 0.1671 0.2467 0.2340; 0.0014 0.1666 0.4892; 0.1681 0.4152 0.4708; 0.9990 0.0022 0.7362; 0.1684 0.2490 0.7376; 0.9988 0.1678 0.9816; 0.1639 0.4201 0.9994; 0.9999 0.4998 0.2420; 0.1695 0.7493 0.2281; 0.0029 0.6681 0.4578; 0.1670 0.9169 0.4818; 0.0001 0.4840 0.7250; 0.1794 0.7585 0.7298; 0.9978 0.6650 0.0006; 0.1662 0.9156 0.9895; 0.3351 0.0019 0.2403; 0.4977 0.2533 0.2219; 0.3363 0.1680 0.4946; 0.5014 0.4137 0.4980; 0.3359 0.0012 0.7327; 0.5021 0.2499 0.7489; 0.3328 0.1650 0.9766; 0.4996 0.4204 0.9734; 0.3350 0.5020 0.2457; 0.4970 0.7507 0.2347; 0.3316 0.6669 0.4914; 0.5015 0.9169 0.4871; 0.3327 0.4977 0.7256; 0.5031 0.7482 0.7369; 0.3310 0.6656 0.9805; 0.4988 0.9156 0.9835; 0.6655 0.9989 0.2242; 0.8355 0.2472 0.2400; 0.6624 0.1652 0.4797; 0.8316 0.4161 0.4723; 0.6656 0.0025 0.7468; 0.8289 0.2489 0.7305; 0.6697 0.1669 0.9899; 0.8378 0.4183 0.9965; 0.6654 0.4991 0.2321; 0.8323 0.7513 0.2450; 0.6648 0.6651 0.4703; 0.8327 0.9200 0.4804; 0.6693 0.5014 0.7380; 0.8198 0.7575 0.7221; 0.6734 0.6693 0.9988; 0.8362 0.9111 0.9868"}}, "run_times": ["one route's r²SCAN+rVV10 relaxations and elastic bands in our DFT code, with starts and steps from PET-MAD (95 atoms): 774 s on 8 vCPUs (AMD EPYC 9755).", "a search for paths with PET-MAD, and its r²SCAN+rVV10 saddles in our DFT code, 2 runs (95 atoms): 1,625 to 4,344 s each on 16 vCPUs (Intel Xeon 6975P-C).", "r²SCAN+rVV10 single points in our DFT code, with a search for lower electronic states and Bader charges (95 atoms): 693 s on 8 vCPUs (AMD EPYC 9755).", "the phases, bands and saddle relaxed again in r²SCAN, in our DFT code, with steps from PET-MAD (95 atoms): 557 s on 8 vCPUs (AMD EPYC 9755).", "r²SCAN single points in our DFT code, with a search for lower electronic states (95 atoms): 369 s on 8 vCPUs (AMD EPYC 9755).", "the phases, bands and saddle relaxed again in PBEsol, in our DFT code, with steps from PET-MAD (95 atoms): 458 s on 8 vCPUs (AMD EPYC 9755).", "PBEsol single points in our DFT code, with a search for lower electronic states (95 atoms): 114 s on 8 vCPUs (AMD EPYC 9755).", "the phases, bands and saddle relaxed again in LDA, in our DFT code, with steps from PET-MAD (95 atoms): 535 s on 8 vCPUs (AMD EPYC 9755).", "LDA single points in our DFT code, with a search for lower electronic states (95 atoms): 95 s on 8 vCPUs (AMD EPYC 9755).", "HSE06 single points in our DFT code, with a search for lower electronic states (95 atoms): 43 s on one H100.", "r²SCAN+rVV10 single points in our DFT code, with a search for lower electronic states and Berry phases (95 atoms): 458 s on 8 vCPUs (AMD EPYC 9755).", "r²SCAN single points in our DFT code, with a search for lower electronic states and Berry phases (95 atoms): 533 s on 8 vCPUs (AMD EPYC 9755).", "PBEsol single points in our DFT code, with a search for lower electronic states and Berry phases (95 atoms): 145 s on 8 vCPUs (AMD EPYC 9755).", "LDA single points in our DFT code, with a search for lower electronic states and Berry phases (95 atoms): 182 s on 8 vCPUs (AMD EPYC 9755)."]}